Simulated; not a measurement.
{"molecule": "SnMe3(NCO)", "what": "The cross section and rate for the ionisation of (isocyanato)trimethyltin by electrons, with its polarisability, in the gas", "formula": "C4H9NOSn", "ligands": {"Me": "methyl", "NCO": "isocyanato"}, "about": "Each species is calculated as one molecule in vacuum, in its lowest form found. Molecules are chosen to fill series, and some have never been made.", "series": ["The ions of MMe3(NCO), in the gas", "The ions of Sn(NCO)X3, in the gas", "The ions of SnMe3X, in the gas", "The ions of SnMe₄₋ₙ(NCO)ₙ, in the gas"], "method": {"structure": "The lowest form found of the neutral, a singlet, from starts that the learned potential OrbMol-v2 proposed. It was relaxed in ωB97X-D3(BJ), in PySCF.", "cross_section": "The binary-encounter-Bethe (BEB) model of Kim and Rudd (Phys. Rev. A 50, 3954), a formula with no fitted constant, on the binding and kinetic energies of Hartree–Fock orbitals from PySCF 2.15.1. Those are in def2-TZVP. The level with the largest share (93%) of the orbital that ωB97X-D3(BJ)'s ion lacks is moved to ωB97M-V's vertical ionisation energy, as is any that lies above that, and the others keep Hartree–Fock's energies, which are often too deep. The rates depend strongly on those levels, so they're rougher than the peak. It's the total over all the ions that a collision gives, but leaves out excitation followed by autoionisation. Orbitals of like energies are listed together. Atoms beyond Ne have that basis uncontracted, and SBKJC core potentials, after Huo and Kim (Chem. Phys. Lett. 319, 576). Ionisation from those cores is left out.", "on_G₀W₀'s_levels": "The same sum, on ωB97X-D3(BJ)'s orbitals in that basis, with their binding energies from PySCF's G₀W₀ (density-fitted, by analytic continuation), and with no level moved. Each estimates a band of the photoelectron spectrum, without spin–orbit coupling, though beyond about 20 eV a real band often breaks up into satellites. Levels that DFT puts deeper than 40 eV only keep DFT's energies, and are marked so. A level's make-up is Löwdin's, in the free atoms' orbitals.", "dipole_and_polarisability": "ωB97M-V without its VV10 term, in PySCF, with all electrons in x2c-TZVPPall and diffuse functions. The polarisability is the electronic part alone, from the dipole in small static fields."}, "checks_against_measurements": ["On 13 measured peak cross sections of main-group molecules (etchants, CO2 and halides of Si, Ga, Ge and Sn), BEB on Hartree–Fock's levels is off by a mean of 1.54 Å² (20.6%), and it misses the limits that were set beforehand (20% in values, 50% in their differences, and 85% of those with the right sign). Its mean signed error is -9.8%, and its largest is 3.71 Å². Its differences between related molecules are 38% off, and 10 of the 11 that are clearly not zero have the right sign. On those 13, BEB on G₀W₀'s levels is off by 22.7%, and misses the limits too. On 7 more (alcohols, oxides of nitrogen and C2H2), which are too few to judge, the two are off by 12.5% and 20.6%, or 16.1% and 19.5% with a rough value for SiMe4.", "The rates, and the cross sections away from the peak, aren't checked.", "On 240 measured photoelectron bands up to 20 eV, of 50 small closed-shell molecules with no metal (matched in order), G₀W₀ is off by a mean of 0.24 eV (1.6%) and at most 1.0 eV, which passes the limit of 3% that was set beforehand. On 58 measured first bands of closed shells, many with heavy atoms, G₀W₀ is off by a mean of 0.15 eV (1.3%) and at most 0.5 eV, which passes the limit of 3% that was set beforehand. Radicals' aren't checked.", "On 16 measured polarisabilities (of hydrides, halides, three metallocenes and OsO4), ωB97M-V is off by a mean of 0.31 Å³ (3.6%), which passes the limit of 6% that was set beforehand, as do its trends. It had no case like this one, so this counts as unchecked."], "vertical_ionisation_energy_eV": {"ωB97M-V": 9.84, "PBE0-D3(BJ)": 9.47, "r²SCAN-D4": 9.22, "B2GP-PLYP-D3(BJ)": 9.96, "CCSD(T)": 9.91}, "Hartree–Fock_orbitals_[binding_eV,kinetic_eV,electrons]": [[10.8, 38.0, 2, "moved to the ionisation energy"], [10.9, 36.4, 2], [11.9, 38.2, 4], [14.6, 31.3, 2], [15.2, 25.9, 6], [15.6, 24.4, 6], [16.7, 45.7, 4], [18.6, 56.3, 2], [19.9, 51.2, 2], [25.4, 32.7, 4], [26.1, 29.8, 2], [33.0, 59.1, 2], [38.8, 74.4, 2], [306.5, 435.9, 8], [423.1, 601.8, 2], [559.8, 794.4, 2]], "BEB_cross_section_Å²": {"10 eV": 0.0187, "12 eV": 0.389, "15 eV": 1.54, "20 eV": 4.98, "30 eV": 10.4, "50 eV": 15.0, "70 eV": 16.1, "100 eV": 15.8, "200 eV": 12.6, "500 eV": 7.45, "1000 eV": 4.53}, "its_peak": {"eV": 77, "Å²": 16.1}, "BEB_rate_coefficient_for_Maxwellian_electrons_m³_per_s": {"kT = 2 eV": {"value": 2.7e-16, "with_the_methods'_highest_and_lowest_ionisation_energies": [2.6e-16, 3.3e-16]}, "kT = 3 eV": {"value": 2.4e-15, "with_the_methods'_highest_and_lowest_ionisation_energies": [2.4e-15, 2.7e-15]}, "kT = 5 eV": {"value": 1.8e-14, "with_the_methods'_highest_and_lowest_ionisation_energies": [1.8e-14, 1.9e-14]}, "kT = 10 eV": {"value": 1e-13, "with_the_methods'_highest_and_lowest_ionisation_energies": [1e-13, 1e-13]}}, "on_G₀W₀'s_levels": {"G₀W₀_levels_[binding_eV,kinetic_eV,electrons,make-up]": [[10.2, 46.2, 4, "40% N 2p, 27% C 2p"], [11.2, 33.6, 4, "48% C 2p"], [13.5, 35.0, 2, "43% C 2p"], [14.4, 26.6, 6, "59% C 2p, 38% H 1s"], [14.7, 25.3, 6, "58% C 2p, 32% H 1s"], [15.1, 44.2, 4, "39% C 2p, 38% O 2p"], [16.4, 65.8, 2, "61% O 2p"], [17.7, 39.5, 2, "37% N 2p"], [22.4, 33.6, 4, "52% C 2s, 39% H 1s"], [22.9, 29.9, 2, "50% C 2s, 35% H 1s"], [27.9, 60.4, 2, "45% N 2s, 27% C 2p"], [32.8, 75.6, 2, "56% O 2s"], [280.3, 435.5, 8, "99% C 1s", "DFT's"], [391.8, 601.3, 2, "100% N 1s", "DFT's"], [523.3, 793.8, 2, "100% O 1s", "DFT's"]], "BEB_cross_section_Å²": {"12 eV": 0.52, "15 eV": 1.97, "20 eV": 6.13, "30 eV": 12.1, "50 eV": 16.9, "70 eV": 18.0, "100 eV": 17.5, "200 eV": 13.9, "500 eV": 8.15, "1000 eV": 4.94}, "its_peak": {"eV": 74, "Å²": 18.0}, "BEB_rate_coefficient_for_Maxwellian_electrons_m³_per_s": {"kT = 2 eV": 3.3e-16, "kT = 3 eV": 3e-15, "kT = 5 eV": 2.1e-14, "kT = 10 eV": 1.2e-13}, "agreement": "Its first level, at 10.16 eV, is 3% above ωB97M-V's vertical ionisation energy without its spin–orbit shift. Its peak is 12% above that on Hartree–Fock's levels, and its rate at kT = 3 eV is 23% above theirs."}, "in_ωB97M-V": {"dipole_moment_D": 4.63, "mean_polarisability_Å³": 14.5}, "atoms_in_ωB97X-D3(BJ)_Å": "Sn 0.000 0.000 0.000; C 2.028 -0.331 -0.531; H 2.106 -1.203 -1.196; H 2.627 -0.521 0.371; H 2.442 0.546 -1.051; C -0.277 1.511 1.458; H 0.356 1.309 2.334; H -1.328 1.529 1.781; H -0.015 2.500 1.054; C -1.307 0.166 -1.660; H -2.349 0.196 -1.312; H -1.182 -0.700 -2.326; H -1.099 1.084 -2.231; O -0.025 -3.960 1.443; C -0.285 -2.841 1.181; N -0.597 -1.710 0.943", "run_times": ["ωB97X-D3(BJ) relaxations of a neutral species, with its vibrations, and its single points in four functionals and with spin–orbit coupling, and its ions at that structure, its Hartree–Fock orbitals and its dipole in small fields, in PySCF (16 atoms): 690 s on 8 vCPUs (AMD EPYC).", "ωB97X-D3(BJ) single points of a neutral and its cation, with the neutral's Hartree–Fock orbitals and G0W0 levels, in PySCF (16 atoms): 49 s on 8 vCPUs (AMD EPYC)."]}